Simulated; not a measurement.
{"what": "Modifying a surface, as before an etch: OH replaced by Cl, on hydroxylated MgO(111), with 13.1 bridging OH per nm²", "coverage": "9 exchanges in the cell, which is 9.8 per nm², or 3/4 for each (1×1) cell of the unreconstructed face", "series": "The coverage changes, through 1, 3, 6, 9 and 12 in the cell.", "method": "Plane-wave PAW DFT in our DFT code, with a smooth cutoff centred on 570 eV, a Γ-centred 2×2 mesh, a dipole correction, and Gaussian smearing of 0.02 eV, extrapolated to zero. Slabs and gases were relaxed in r²SCAN+rVV10. RPBE, rev-vdW-DF2 and HSE06 are single points on the r²SCAN+rVV10 structures and lattice, and of those only rev-vdW-DF2 has dispersion. The cell keeps the untreated lattice, so a modified layer can be strained. Energies have no zero-point, thermal or spin–orbit terms, and none is a barrier. Each slab's energy had a search for lower electronic states, spin-polarised ones included (a lighter one in HSE06). Each gas is the lowest of a few shapes, in each functional's own lowest spin, which needn't be the measured ground state.", "starting_surface": "Mg₃₆H₂₄O₄₈, over 91.5 Å². The slab was cut from the bulk crystal, with 3 layers of Mg, of which the lowest is held. Both its outer planes are of OH.", "search": "Basin hopping with short anneals, on the learned potentials PET-MAD-XS and PET-MAD-S (1.6), which have no spin, tried 17,574 structures, with the added atoms on the surface, in its bonds and beneath it. From the lowest, 200 more were tried on another learned potential. The lowest structures at a lower coverage (repeated at other sites), at a neighbouring coverage (after a further search) and with other added elements were also tried here, first on a learned potential. The structure shown was missed by this coverage's own search, and found by a further search from a neighbouring coverage's lowest. The surface's own atoms could move, but none was added or lost beyond the exchange, which fixes only the net composition. A structure didn't count if a molecule had come off (but for a hydride that hydrogen bonds hold), if two like added atoms had bonded, if one lay among the held atoms, or if it stood over 6 Å above the starting top. DFT calculated 24 of them and relaxed 20, with PET-MAD-S choosing the optimiser's steps. The lowest in this cell needn't be the real surface's form, nor one that it can reach.", "known_errors": "This surface's values haven't been checked against measurements. On elemental metals, r²SCAN+rVV10 overbound 14 measured adatoms by a mean 12% of their bonds (0.41 eV), and RPBE erred by 5%. Against nine measured enthalpies of reactions among main-group gases, the bare electronic energies were off by a mean 2% (0.16 eV) in r²SCAN+rVV10, 8% in RPBE, 5% in rev-vdW-DF2 and 2% in HSE06. Against four of tungsten's fluorides, which also lack spin–orbit coupling, r²SCAN+rVV10 overbound by a mean 7% (0.9 eV). Removal energies haven't been checked against measurements, and aren't etch rates. They can jump by several eV between coverages, with how well the hole heals. Of about 1,600 whose remaining atoms another calculation also reached, a fifth were over 10% lower with the rest in its lowest known form. RPBE's removal energies can be far below the others'. In one test each on Si, TiN and HfO₂, relaxing the slabs in RPBE at its own volume raised them by 1, 5 and 19% (up to 0.65 eV), which closed under a fifth of that difference. A second search, twice as hard and from another seed, ended over 0.05 eV a cell above or below the first in 3 of 78 plain overlayers, and in 33 of 76 rebuilt layers. Those 33 differed by a median 3% of the mean reaction energy (0.04 eV), and four by over 10%. On the same structures and one k-point, VASP differed from our DFT code by a mean 0.7% in both 173 reaction energies (0.01 eV) and 100 removal energies (0.03 eV). Lower structures can still have been missed. A rebuilt layer's shift of levels depends on the structure that its search ended in, which all the methods share. In 76 such layers a second search moved it by a mean 22% (0.24 eV) in r²SCAN+rVV10, and by up to 2 eV, with a change of sign. It moved 78 plain overlayers' shifts by a mean 4%, and seven of those by 0.05 to 0.5 eV.", "lowest_structure_in_r²SCAN+rVV10": "Back bonds broken in the cell, besides those of the atoms that were exchanged: 6. Added atoms that lie beneath a neighbour: 2. Atoms other than H, N, O, S and halogens that lie over 1.2 Å from the starting places that they best match: 3 Mg (up to 4.7 Å; 3 lifted by over 1.5 Å, and at most 3.3). New bonds among the surface's own atoms: 1 Mg–O. New bonds to the starting surface's terminal groups aren't counted, though those can take part.", "reaction_energies_eV (negative is downhill)": [{"reaction": "OH(surface) + HCl(g) → Cl(surface) + H₂O(g)", "mean_from_the_starting_surface": {"r²SCAN+rVV10": 0.34, "RPBE": 0.12, "rev-vdW-DF2": 0.27, "HSE06": 0.25}, "methods_on_its_sign": "they agree", "mean_from_6_to_9_in_the_cell": {"r²SCAN+rVV10": 0.67, "RPBE": -0.21, "rev-vdW-DF2": 0.43, "HSE06": 0.4}}, {"reaction": "OH(surface) + 1/2 Cl₂(g) → Cl(surface) + 1/2 O₂(g) + 1/2 H₂(g)", "mean_from_the_starting_surface": {"r²SCAN+rVV10": 1.86, "RPBE": 1.57, "rev-vdW-DF2": 1.83, "HSE06": 1.89}, "methods_on_its_sign": "they agree"}], "taking_off_an_atom": {"about": "The energy to take one atom of the surface into the gas, alone or with ligands from within 5 Å. PET-MAD-S ranked up to 12 unlike atoms that have enough within that reach, mostly with only their own and the nearest others, and DFT relaxed what the easiest of those left behind. That had no further search, so each value is an upper bound on its reaction's energy in this cell. A lone atom was taken from a modified site. Bonds and moves are net changes, since a like atom can drop into the hole. Only these products were tried.", "from_this_surface": [{"leaves_as": "MgCl₂(g)", "its_unpaired_electrons_in_r²SCAN+rVV10": 0, "energy_eV": {"r²SCAN+rVV10": 3.42, "RPBE": 1.95, "rev-vdW-DF2": 3.04, "HSE06": 2.71}, "methods_on_the_sign": "they agree", "bonds_cut": {"Mg–Cl": 4}, "net_bonds_gained_by_the_rest": {"Mg–Cl": 2}, "its_ligands": "It had 2 of its 2 ligands already.", "atoms_tried": 8, "largest_move_of_the_rest_Å": 1.29}]}, "the_modified_layer": {"about": "All in r²SCAN+rVV10, as means over each group. For the surface's own atoms, two numbers are the values before and after the modification. Bonds are judged by distance. A back bond joins two of the starting surface's atoms, other than H and terminal groups, and counts as broken once it's 25% longer or another atom has gone into it. ICOHP (more negative for a stronger covalent bond, and not a bond energy) and the bond order ICOBI come from our DFT code's own, still provisional projection, and compare only between bonds of the same elements. Bader's charges are left out where their basins are in doubt. Löwdin's depend on the projection, and show only trends. An H on an anion can lie near enough to Mg to count as bonded to it, here and in the removals, which is only a contact.", "added_atoms": [{"atoms": "4 Cl, bonded to 2 Mg", "height_over_those_Å": 0.83, "Bader_charge_e": -0.86, "Löwdin_charge_e": -0.69, "Cl–Mg": {"length_Å": 2.366, "range_Å": [2.32, 2.46], "ICOHP_eV": -1.53, "ICOBI": 0.21}}, {"atoms": "3 Cl, bonded to 3 Mg", "height_over_those_Å": 1.77, "Bader_charge_e": -0.88, "Löwdin_charge_e": -0.66, "Cl–Mg": {"length_Å": 2.513, "range_Å": [2.39, 2.64], "ICOHP_eV": -1.17, "ICOBI": 0.14}}, {"atoms": "2 Cl, bonded to 3 Mg, with at least one of those over 0.6 Å above it", "height_over_those_Å": 0.76, "Bader_charge_e": -0.89, "Löwdin_charge_e": -0.69, "Cl–Mg": {"length_Å": 2.504, "range_Å": [2.36, 2.59], "ICOHP_eV": -1.12, "ICOBI": 0.13}}], "lowest_and_highest_added_atom_over_the_starting_top_Å": [-2.64, 2.52], "mean_distance_to_the_nearest_like_added_atom_Å": {"Cl": 3.45}, "the_surface's_atoms": [{"atoms": "7 Mg, bonded to 1 Cl of the added atoms", "rise_Å": -0.07, "Bader_charge_e": [1.75, 1.74], "change_of_Löwdin_charge_e": -0.01, "back_bonds_an_atom": {"before": 6.0, "kept": 4.4, "lost_in_the_exchange": 1.6}, "kept_back_bonds": {"to": "O", "length_Å": [2.089, 2.048], "ICOHP_eV": [-1.39, -1.45], "ICOBI": [0.138, 0.153]}}, {"atoms": "3 Mg, bonded to 2 Cl of the added atoms", "rise_Å": -0.04, "Bader_charge_e": [1.75, 1.74], "change_of_Löwdin_charge_e": -0.03, "back_bonds_an_atom": {"before": 6.0, "kept": 3.7, "lost_in_the_exchange": 2.3}, "kept_back_bonds": {"to": "O", "length_Å": [2.086, 2.038], "ICOHP_eV": [-1.38, -1.45], "ICOBI": [0.135, 0.157]}}, {"atoms": "2 lifted Mg, bonded to 3 Cl of the added atoms", "rise_Å": 2.81, "Bader_charge_e": [1.75, 1.73], "change_of_Löwdin_charge_e": -0.02, "back_bonds_an_atom": {"before": 6.0, "kept": 0.5, "broken": 2.0, "lost_in_the_exchange": 3.5, "new": {"O": 0.5}}, "kept_back_bonds": {"to": "O", "length_Å": [2.015, 1.928], "ICOHP_eV": [-1.52, -1.48], "ICOBI": [0.138, 0.17]}}, {"atoms": "1 lifted Mg, bonded to 4 Cl of the added atoms", "rise_Å": 3.25, "Bader_charge_e": [1.75, 1.73], "change_of_Löwdin_charge_e": -0.04, "back_bonds_an_atom": {"before": 6.0, "kept": 0.0, "broken": 2.0, "lost_in_the_exchange": 4.0}}], "broken_back_bonds_in_the_cell": 6}, "levels_eV": {"about": "The edges are the highest filled and lowest empty levels on the mesh, from the vacuum over the top face. The whole slab's are often states of its untreated back, so the upper half's take only levels with a third or more of their weight above about the starting slab's middle, and can jump by 1 eV or more as a level crosses that share. They are a thin slab's, which may be surface states, and aren't the bulk's ionisation energy or electron affinity.", "edges": {"r²SCAN+rVV10": {"before": {"whole_slab": [-3.83, -0.58], "upper_half": [-3.83, -0.58]}, "after": {"whole_slab": [-6.97, -3.88], "upper_half": [-6.97, -2.09]}}, "HSE06": {"before": {"whole_slab": [-4.51, -0.66], "upper_half": [-4.51, -0.66]}, "after": {"whole_slab": [-7.72, -4.03], "upper_half": [-7.72, "none near the gap"]}}}, "rise_of_the_vacuum_level_over_the_held_atoms'_potential": {"r²SCAN+rVV10": 3.32, "RPBE": 3.19, "rev-vdW-DF2": 3.23, "HSE06": 3.39}}, "other_structures": {"others_that_r²SCAN+rVV10_relaxed_to_within_0.01_to_0.2_eV_a_cell": 3, "some_with_other_sites_or_bonds (which needn't be the next lowest)": [{"r²SCAN+rVV10_energy_above_this_one_eV_a_cell": 0.63, "added_atoms": "2 Cl bonded to 2 Mg; 2 Cl bonded to 3 Mg; 2 Cl bonded to 3 Mg, with at least one of those over 0.6 Å above it; 2 Cl bonded to 4 Mg, with at least one of those over 0.6 Å above it; 1 Cl bonded to 1 Mg. Broken bonds of the surface's own: 6."}, {"r²SCAN+rVV10_energy_above_this_one_eV_a_cell": 0.64, "added_atoms": "4 Cl bonded to 3 Mg; 2 Cl bonded to 1 Mg; 1 Cl bonded to 2 Mg; 1 Cl bonded to 3 Mg, with at least one of those over 0.6 Å above it; 1 Cl bonded to 4 Mg, with at least one of those over 0.6 Å above it. Broken bonds of the surface's own: 3."}, {"r²SCAN+rVV10_energy_above_this_one_eV_a_cell": 1.61, "added_atoms": "9 Cl bonded to 3 Mg. Broken bonds of the surface's own: 0."}]}, "structure": {"about": "Relaxed in r²SCAN+rVV10, in Cartesian Å, and without its 45 deepest atoms.", "cell": [[10.276, 0.0, 0.0], [-5.138, 8.899, 0.0], [0.0, 0.0, 28.0]], "added": ["Cl -2.22 7.79 13.42", "Cl 0.40 5.39 13.05", "Cl -0.04 1.84 12.48", "Cl 3.25 2.38 11.79", "Cl 0.29 8.41 10.74", "Cl 3.23 5.95 10.58", "Cl 5.95 4.26 10.55", "Cl -4.04 7.93 10.46", "Cl 2.57 1.49 8.25"], "others": ["Mg 1.86 0.51 12.13", "Mg 1.32 3.74 11.70", "Mg -1.11 6.57 11.69", "H 8.48 0.06 10.83", "H 8.48 2.85 10.82", "O -1.57 6.02 9.95", "O 8.47 0.08 9.87", "O 8.55 2.90 9.87", "O 0.94 4.16 9.85", "H 1.24 3.46 9.25", "Mg -0.86 4.45 8.90", "Mg -3.27 6.02 8.89", "Mg 4.29 7.54 8.84", "Mg 4.28 4.38 8.78", "Mg 9.41 1.49 8.76", "Mg 1.71 5.74 8.76", "Mg 1.69 8.87 8.74", "Mg 6.89 3.01 8.74", "Mg -0.94 7.46 8.74", "O 5.18 6.00 7.84", "O 2.54 7.36 7.72", "O 0.05 5.90 7.67", "O -2.57 4.48 7.66", "O 7.61 1.48 7.65", "O 5.21 3.07 7.63", "O 0.06 8.78 7.61", "O 2.68 4.51 7.60", "O 10.12 0.02 7.59", "O -0.13 2.95 7.58", "O -2.51 7.33 7.56", "Mg -4.25 7.49 6.53", "Mg 5.92 1.48 6.49", "Mg 0.77 1.48 6.48", "Mg 0.87 4.37 6.48", "Mg 3.48 3.02 6.48", "Mg -1.68 8.83 6.46", "Mg 6.02 4.49 6.43", "Mg 3.44 5.96 6.43", "Mg -1.70 5.90 6.42", "Mg 0.86 7.37 6.41", "Mg 8.54 2.98 6.40", "Mg 8.53 0.00 6.39", "O 4.26 1.48 5.28", "O 1.73 2.94 5.27", "O 1.72 0.03 5.27"]}, "run_times": ["r²SCAN+rVV10 relaxation of the starting surface in our DFT code, with other functionals' single points (108 atoms): 1,101 s on 16 vCPUs (Intel Xeon).", "r²SCAN+rVV10 relaxations of a gas in our DFT code, with other functionals' single points, 6 runs (2 to 3 atoms): 29 to 998 s each on 8 vCPUs (AMD EPYC, Intel Xeon).", "relaxations with the treatment undone, on the learned potential PET-MAD-S (1.6): 88 s on 16 vCPUs (Intel Xeon 6975P-C).", "HSE06 single points in our DFT code, from r²SCAN+rVV10's states (108 atoms): 706 s on 32 vCPUs (AMD EPYC 9755).", "basin hopping on the learned potentials PET-MAD-XS and PET-MAD-S (1.6), 3 runs (99 atoms): 1,930 to 2,729 s each on 16 vCPUs (AMD EPYC, Intel Xeon).", "random changes to structures, with no calculation: 8 s on 4 vCPUs (AMD EPYC).", "relaxations with a learned potential, and not DFT, 5 runs (99 atoms): 1 to 15 s each on one shared H100.", "r²SCAN+rVV10 relaxations of a coverage's candidates in our DFT code, with other functionals' single points, 2 runs (99 atoms): 618 to 1,951 s each on 16 vCPUs (AMD EPYC 9755, Intel Xeon).", "r²SCAN+rVV10 relaxations of the surfaces that products leave behind, in our DFT code, with other functionals' single points (96 atoms): 232 s on 16 vCPUs (AMD EPYC).", "HSE06 single points in our DFT code, from r²SCAN+rVV10's states (99 atoms): 56 s on one H100."]}